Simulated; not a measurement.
{"formula": "SrCr2P2", "space_group": "I4/mmm", "property": "optical response and colour of a metal", "method": {"name": "r²SCAN", "program": "dft", "known_error": "In our tests on 21 metals, its reflectance near 633 nm missed the measured one by 4 percentage points in the median, but by 19 to 28 in copper, TiN and AuAl₂, and in an earlier test by 38 in VN."}, "notes": ["The spectrum is that of independent particles, without local fields or spin–orbit coupling. The free electrons' damping isn't calculated, but taken as 0.1 eV. The transitions between bands are smeared by 0.1 eV, and their lifetimes, which would smooth peaks and dips, are left out.", "A reflectance is a flat surface's at normal incidence, and the colour is that of its mirror reflection in daylight. They and ε are means over polarisations. The film is free-standing and has that mean ε, and the sunlight is AM1.5G. The sphere is far smaller than the wavelength, and a value for a range is a mean over photon energy. The dip is the lowest clear local minimum from 390 to 750 nm, and its place is only rough.", "These are the figures of the magnetic order that is given, and can change much with that order. The plasma energy and colour can be far off if the moments are false.", "The lowest plasmon is taken as the first energy at which ε₁ rises through zero with an ε₂ under 2, or under 5 if that zero is sharp. The strongest peak of energy loss can lie far higher. Over 8 eV ε₁ often grazes zero, so the plasmon can be many eV wide, and another zero could have counted. Its energy hasn't been tested against measurement.", "The remaining notes are on the crystal's structure and ground state.", "r²SCAN can give a metal moments that are too large, or that the real one lacks, and can choose the wrong order.", "r²SCAN's large moments on Cr made several metals' volumes over 5% too large in our tests."], "values": {"unscreened_plasma_energy_of_free_electrons_eV": 3.3, "least_unscreened_plasma_energy_over_polarisations_eV": 1.82, "polarisation_of_plasmon_and_onset": "across c", "lowest_plasmon_eV": 16.29, "interband_onset_eV": null, "reflectance_percent": {"450 nm": 29, "550 nm": 35, "633 nm": 33, "650 nm": 33}, "permittivity_at_633_nm": {"ε1": 4.2, "ε2": 8.4}, "dip_in_reflectance": {"wavelength_nm": 460, "reflectance_percent": 29}, "interband_ε2": {"0.5 eV": 24, "0.75 eV": 20, "1 eV": 16, "1.25 eV": 11, "1.5 eV": 9.5, "2 eV": 8.3, "3 eV": 9.0, "5 eV": 7.5}, "colour_CIELAB": {"L*": 65, "a*": -4, "b*": 4, "C*": 6}, "sunlight_absorbed_by_an_opaque_piece_percent": 58, "daylight_through_a_10_nm_film_percent": 44, "width_of_hyperbolic_range_eV": 0.0, "absorption_of_a_small_sphere_in_water_um2_per_um3": {"400 to 700 nm": 17, "700 to 1350 nm": 11}, "mean_interband_ε2_from_800_to_2500_nm": 16}, "structure": {"cell": {"a": 3.957, "c": 12.054}, "sites": [["Sr", "2a", 0, 0, 0], ["Cr", "4d", 0, 0.5, 0.25], ["P", "4e", 0, 0, 0.3611]], "relaxed_in": "r²SCAN", "starting_structure": "a calculated one, made by putting other elements into a structure from the Materials Project or the Crystallography Open Database and relaxing it with the learned potential PET-OMat"}, "ground_state": {"method": "r²SCAN", "program": "dft", "energy_above_hull_meV_per_atom": 0, "magnetic_order": "antiferromagnetic"}, "notes_on_the_results": {"notes": ["The free electrons' plasma energy is 3.30 eV (3.8 across c and 1.8 along c). The plasmon is given for light polarised across c, where the crystal conducts best. That polarisation's ε₁ first rises through zero at 1.24 eV, but with an ε₂ of 10 that is too damped to count as a plasmon. The lowest zero that is sharp, or has little loss, is the plasmon at 16.29 eV.", "Up to 8 eV, the mean ε₂ of the transitions between bands has local peaks of 29 at 0.6 eV, 8.9 at 3.0 eV and 8.1 at 6.3 eV. For light polarised across c, the ε₂ of the transitions between bands is already over 1 at 0.3 eV, the lowest energy that is looked at, so no onset is given. A clear window, in which it stays under 1 just above the plasmon, is looked for only where the plasmon lies under 5 eV.", "Between 0.5 and 5 eV, a small sphere of it in water absorbs with its most prominent peak at 2.60 eV, where its cross-section for each volume is 22 μm² per μm³ and ε is 1.9 + 7.2i for the polarisation that absorbs most. By 5 eV that cross-section has risen further, to 42. The sphere's plasmon needs ε₁ near −3.5 and a small ε₂.", "From 6.88 eV to 7.58 eV, ε₁ is negative for one polarisation and positive for another, and that is the widest of several such stretches. But to count as hyperbolic it has to be larger in size than ε₂ in both, and no such range is 0.05 eV wide. Within that stretch it comes nearest at 7.08 eV, where ε is 0.49 + 4.2i across c and −0.48 + 4.5i along c."]}, "run_times": {"this_property": ["r²SCAN single point with independent-particle optics (10 atoms, 486 k-points, 86 empty bands, k·p interpolation between the k-points, spin-polarised): 9.1 min on 16 vCPUs (AMD EPYC)."]}}